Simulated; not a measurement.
{"formula": "Ba2CrO4", "space_group": "P2_1/m", "property": "refractive index and optical absorption", "method": {"name": "r²SCAN+U by independent particles, moved to HSE06's gap, without excitons, local fields, phonons or spin–orbit coupling", "program": "dft", "known_error": "We have no test on magnets, and in our tests on 54 other crystals with direct gaps over 1.2 eV, it missed the refractive index measured below the gap by 3% on average."}, "notes": ["In a magnet one shift for all transitions is crude, and those within an ion's own shell, which colour many such crystals, are missing.", "The onsets share the error of HSE06's gap. In our tests on 44 magnetic insulators of 3d metals, HSE06 missed the measured gap, mostly an edge of absorption, by 0.7 eV on average, and was usually too wide.", "Coordinates of k are in the reciprocal axes of the conventional cell.", "The remaining notes are on the crystal's structure and ground state.", "In our tests on oxides, the gap in r²SCAN with a U missed measured ones by 0.5 eV on average, and was about as often too wide as too narrow.", "r²SCAN+U can choose the wrong magnetic order, or give one to a crystal that really has none."], "caution": "The crystal's structure or ground state is in some doubt; see the notes after the results.", "structure": {"cell": {"a": 5.534, "b": 5.999, "c": 7.559, "beta": 106.63}, "sites": [["Ba", "2e", 0.1264, 0.25, 0.1155], ["Ba", "2e", 0.7939, 0.25, 0.5021], ["Cr", "2e", 0.3773, 0.25, 0.7445], ["O", "2e", 0.3015, 0.25, 0.4925], ["O", "2e", 0.7078, 0.25, 0.8279], ["O", "4f", 0.2093, 0.0178, 0.7893]], "relaxed_in": "r²SCAN+U (U = 1 eV on Cr)", "starting_structure": "a calculated one from the Alexandria database"}, "values": {"refractive_index_at_long_wavelengths": 1.93, "electronic_permittivity": 3.74, "refractive_index_at_589_nm": 1.98, "refractive_index_at_589_nm_by_polarisation": {"perpendicular to the ab plane": 1.94, "along b": 1.96, "along a": 2.04}, "birefringence_at_long_wavelengths": 0.087, "birefringence_at_589_nm": 0.102, "abbe_number": 26, "onset_of_direct_absorption_at_1_per_μm_eV": 3.48, "onset_above_band_gap_eV": 0.02, "onset_of_direct_absorption_at_10_per_μm_eV": 3.58, "direct_absorption_at_589_nm_per_μm": 0, "efficiency_of_an_ideal_solar_cell_0.5_μm_thick_by_direct_absorption_percent": 1.3}, "ground_state": {"method": "r²SCAN+U", "program": "dft", "energy_above_hull_meV_per_atom": 76, "magnetic_order": "antiferromagnetic", "kind_of_order_is_decided_in_this_method": false}, "notes_on_the_results": {"notes": ["Every transition is moved up by 1.56 eV, which makes the least direct gap 3.48 eV, as in HSE06. The band gap in HSE06 is 3.46 eV, and without phonons nothing is absorbed between the two.", "The transition across r²SCAN+U's least direct gap, at the zone-boundary point k = (0.5, 0.5, −0.5), is weak: its Kane energy 2|p|²/m is 0.17 eV, as a mean over polarisations. No transition at that point up to 3.0 eV higher has a mean Kane energy of 1 eV.", "Some polarisation reaches 1 per μm at 3.48 eV, and at 3.73 eV all of them do, a spread of 0.25 eV. The first polarisation lies at 14° from a and the last along b, 90° apart.", "Up to 10 eV, the mean ε₂, smoothed by 0.1 eV, has 5 peaks, of which the lowest in energy and the most prominent are 0.75 at 3.6 eV, 0.84 at 4.3 eV, 4.9 at 7.2 eV and 6.2 at 8.2 eV.", "The remaining notes are on the crystal's structure and ground state.", "The crystal lies 76 meV per atom above another structure of this formula, one from the Materials Project in space group Pnma.", "The magnetic order is undecided, since the lowest states are too close to rank with confidence.", "The gap depends on the order: in r²SCAN+U and on the same k-points, another state, with a net moment of 2.0 μB per formula unit, has a gap that is 0.11 eV narrower."]}, "run_times": {"this_property": ["HSE06 single point with band energies (14 atoms, 30 k-points, bands at 6 k-points, spin-polarised): 52 s on 16 vCPUs (Intel Xeon).", "r²SCAN+U single point with independent-particle optics (14 atoms, 160 k-points, 80-point k-mesh for the optics, 137 bands, k·p interpolation between the k-points, spin-polarised): 2.2 min on 16 vCPUs (Intel Xeon).", "r²SCAN+U single point with independent-particle optics (14 atoms, 160 k-points, 1 k-point for the optics, 52 empty bands, spin-polarised): 1.7 min on 16 vCPUs (Intel Xeon).", "Together these used 77 vCPU-minutes."]}}